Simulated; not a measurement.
{"formula": "Ra2SrIrO6", "space_group": "Fm-3m", "property": "relaxed structure and formation energy", "method": {"name": "r²SCAN", "program": "dft", "known_error": "On oxides and halides in our tests, it missed measured formation enthalpies by 0.07 eV per atom and volumes by 1% on average."}, "notes": ["A learned potential took the relaxation's first steps, and DFT finished it. No distortion of lower symmetry was looked for, except any that an order of spins or orbitals brings, so the crystal may be unstable against one.", "The values with spin–orbit coupling rest on a further run, with no atom moved and the spins started along c. All the others leave it out.", "The hull is built from a list of measured and predicted phases of these elements, in the same method. Most of those were relaxed by a learned potential and then loosely by DFT, which in a few left the potential's cell as it was.", "In our tests the cohesive energies of 22 transition metals missed by 0.4 eV per atom on average, and a compound carries its elements' errors in proportion.", "The formation energy is relative to bcc Ra, fcc Sr (ferromagnetic in r²SCAN, unlike the real metal; the moments lower that metal by about 8 meV per Sr atom), fcc Ir and O₂ molecules.", "Our list of phases has no other structure of this formula, so none was compared.", "Nearly all the compounds of Ra from which the hull is built are copies of like elements' compounds, so a missing competing phase is likelier than usual.", "Radium has no stable isotope, so this crystal is radioactive.", "Its gap is called direct or indirect in the zone of the magnetic cell, which is twice as large as the crystal's primitive cell and folds its bands.", "The magnetic orders were compared without spin–orbit coupling, which is strong on Ir, and can change which is lowest.", "r²SCAN can choose the wrong magnetic order, or give one to a crystal that really has none."], "caution": "Some of these results are doubtful; see the notes after them.", "structure": {"cell": {"a": 8.653}, "sites": [["Ra", "8c", 0.25, 0.25, 0.25], ["Sr", "4a", 0, 0, 0], ["Ir", "4b", 0.5, 0.5, 0.5], ["O", "24e", 0.2768, 0, 0]], "relaxed_in": "r²SCAN", "before_relaxation": {"source": "a guess, made by putting other elements into another crystal's structure, with its cell estimated from like compounds, by learned potentials and a fit to DFT's volumes", "space_group": "Fm-3m", "cell": {"a": 8.699}, "sites": [["Ra", "8c", 0.25, 0.25, 0.25], ["Sr", "4a", 0, 0, 0], ["Ir", "4b", 0.5, 0.5, 0.5], ["O", "24e", 0.2752, 0, 0]]}}, "values": {"formation_energy_eV_per_atom": -2.268, "energy_above_hull_meV_per_atom": 0, "cohesive_energy_eV_per_atom": 5.16, "band_gap_eV": 0.67, "gap_is_direct": false, "least_direct_gap_eV": 0.75, "density_g_per_cm3": 8.49, "volume_Å3_per_atom": 16.2, "magnetic_order": "antiferromagnetic", "kind_of_order_is_decided_in_this_method": true, "net_moment_μB_per_formula_unit": 0.0, "formation_energy_with_spin_orbit_eV_per_atom": -2.273, "band_gap_with_spin_orbit_eV": 0.66, "dimensions_of_bonding": 3, "is_polar": false, "nearest_neighbours_Å": {"Ir–O": 1.93, "Sr–O": 2.4, "Ra–O": 3.07}, "neighbours": {"Ra": "12 O at 3.07 Å [RaO₁₂ cuboctahedron]", "Sr": "6 O at 2.40 Å [SrO₆ octahedron]", "Ir": "6 O at 1.93 Å [IrO₆ octahedron]", "O": "1 Ir at 1.93 Å, 1 Sr at 2.40 Å and 4 Ra at 3.07 Å"}, "shortest_distances_of_other_pairs_Å": {"Ra–Sr": 3.75, "Ra–Ir": 3.75}, "lowest_mixture_of_other_formulas": [{"formula": "Ra2IrO5", "space_group": "Pnma", "share_of_atoms": 0.8, "formation_energy_eV_per_atom": -1.979, "structure_is_by_analogy": true}, {"formula": "SrO", "space_group": "Fm-3m", "share_of_atoms": 0.2, "formation_energy_eV_per_atom": -2.976, "structure_is_from": "the Materials Project"}], "energy_above_that_mixture_meV_per_atom": -90}, "notes_on_the_results": {"notes": ["Through its 12 O, Ra shares faces with 6 Ra, 4 Sr and 4 Ir, and corners with 12 Ra. Through its 6 O, Sr shares faces with 8 Ra, and corners with 6 Ir. Through its 6 O, Ir shares faces with 8 Ra, and corners with 6 Sr.", "The relaxed crystal is itself among the listed phases, one built by analogy with a form of Ba₂SrIrO₆.", "Without a U, the gap in r²SCAN of a compound with moments on an open d shell can be several times too narrow."]}, "run_times": {"relaxation_and_ground_state": ["The learned potential PET-MAD, first guess at the structure, which DFT may not use (10 atoms): 8 s on 4 vCPUs (Intel Xeon).", "r²SCAN single point, 8 runs: from 3 s (10 atoms, 4×4×4 k-mesh, light settings) to 22 s (20 atoms, 108 k-points, spin-polarised) on 4 vCPUs (AMD EPYC), summing to 81 s.", "r²SCAN relaxation (10 atoms, 5×5×5 k-mesh, spin-polarised, 5 steps): 21 s on 4 vCPUs (AMD EPYC).", "r²SCAN single point with band energies, 2 runs (20 atoms, 108 k-points, spin-polarised): 20 s (bands at 12 k-points) and 34 s (bands at 67 k-points) on 16 vCPUs (AMD EPYC).", "r²SCAN single point with band energies (20 atoms, 36 k-points, bands at 10 k-points, spin-polarised): 25 s on 4 vCPUs (AMD EPYC).", "r²SCAN+SOC single point with band energies (20 atoms, 36 k-points, bands at 10 k-points): 80 s on 16 vCPUs (AMD EPYC).", "Together these used 45 vCPU-minutes."]}}